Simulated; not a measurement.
{"formula": "K2Zn(CN)4", "space_group": "Fd-3m", "property": "relaxed structure and ground state", "method": {"name": "AM05", "program": "VASP 6.6.1", "in_general": "The crystal is relaxed with density functional theory in VASP, a plane-wave PAW code, using AM05, a GGA functional, with spin. DFT starts from a learned potential's guess (PET-MAD or PET-OMat) where that lies near the starting structure, and from the starting structure too where the guess goes far. A few collinear magnetic orders are tried wherever a moment survives, and the relaxation keeps the starting symmetry unless such an order lowers it. All this is at 0 K, for perfectly ordered crystals, without zero-point energy, spin–orbit coupling, a Hubbard U or long-range dispersion forces. VASP gives the energies, forces and stresses, and our own optimiser moves the atoms and the cell, with the stress corrected for the finite cutoff."}, "values": {"volume_Å3_per_atom": 22.99, "density_g_per_cm3": 1.63, "band_gap_eV": 6.06, "least_direct_gap_eV": 6.14, "magnetic_order": "none"}, "structure": {"origin_choice": 2, "cell": {"a": 12.648}, "sites": [["K", "16c", 0, 0, 0], ["Zn", "8b", 0.375, 0.375, 0.375], ["C", "32e", 0.2843, 0.2843, 0.2843], ["N", "32e", 0.2309, 0.2309, 0.2309]], "relaxed_in": "AM05", "starting_structure": "a calculated one from the Materials Project", "before_relaxation": {"space_group": "Fd-3m", "origin_choice": 2, "cell": {"a": 12.698}, "sites": [["K", "16c", 0, 0, 0], ["Zn", "8b", 0.375, 0.375, 0.375], ["C", "32e", 0.2835, 0.2835, 0.2835], ["N", "32e", 0.2301, 0.2301, 0.2301]]}}, "notes_on_the_results": {"notes": ["Relaxed K₂Zn(CN)₄: space group Fd-3m, 22 atoms in the primitive cell, 22.99 Å³ per atom, 1.63 g/cm³", "Neighbours: K has 6 N at 2.94 Å [KN₆ octahedron, angles 80 to 100°]. Zn has 4 C at 1.99 Å [ZnC₄ tetrahedron]. C has 1 N at 1.17 Å and 1 Zn at 1.99 Å (N–C–Zn 180°). N has 1 C at 1.17 Å and 3 K at 2.94 Å.", "Elemental C couldn't be calculated in AM05, so there is no formation energy.", "Magnetism: no moments survive from a start with parallel spins.", "Band gap (AM05): 6.06 eV, indirect, from X to Γ. The least direct gap is 6.14 eV, at Γ."]}, "run_times": {"this_calculation": ["The learned potential PET-MAD, first guess at the structure, which DFT may not use (22 atoms): 9 s on 4 vCPUs (AMD EPYC).", "VASP, AM05 single point, 2 runs (22 atoms): 60 s (4×4×4 k-mesh) and 81 s (2×2×2 k-mesh, spin-polarised, light settings) on 32 vCPUs (AMD EPYC).", "The learned potential PET-OMat, finite-difference Hessian to precondition DFT's relaxation (22 atoms): 10 s on 4 vCPUs (AMD EPYC).", "VASP, AM05 relaxation (22 atoms, 2×2×2 k-mesh, 4 steps): 1.9 min on 32 vCPUs (AMD EPYC).", "VASP, AM05 single point with band energies (22 atoms, 3×3×3 k-mesh, bands at 39 k-points): 2.9 min on 32 vCPUs (AMD EPYC).", "Together these used 3.8 vCPU-hours."]}}